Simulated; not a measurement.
{"series": "A free film of a compound in the phase antipolar orthorhombic (Pbca) with (100) faces, 6 layers of cations thick, at +1.5% biaxial strain, bare", "what_changes": "the compound", "about": "These values are gathered from the members' own records, and the series may have further members that aren't given here. A pair of members is compared in the methods that have both. The methods disagree on it if two put it in opposite orders, each by more than any stated margin, and it's otherwise too close to tell if one is within that margin. Signs are counted likewise. A percentage is null where the mean size is within the margin. Agreement between methods doesn't show that they're right.", "quantities": [{"quantity": "the mean surface energy of its two faces, in J/m²", "methods_and_checks": ["Single points, in VASP unless another code is named, on r²SCAN+rVV10 structures that the learned potential PET-MAD searched, at 0 K with static nuclei. One-shot HSE06 is HSE06's energy and levels on r²SCAN+rVV10's orbitals, without self-consistency. r²SCAN+rVV10's bare surface energies, as means over Wulff shapes, against 17 measured on oxides, nearly all by calorimetry on powders: 28% off on average (our mark is 25%), and 7 are too large in size; the changes between them are 79% off (mark 50%), and 37 of 49 go the right way. This missed our marks. The measurements disagree too: monoclinic ZrO2 has 3.45 J/m² by its heat of solution (Radha et al., 2009), and 1.93 by that of adsorbing water (Drazin and Castro, 2015). r²SCAN+rVV10's shifts of the outer atoms, against 18 from diffraction on TiO2, Al2O3, MgO and ZnO: 64% off on average (our mark is 40%), and 12 are too large in size; 16 of 18 have the right sign. This missed our marks. A search with twice the effort, from another seed, found a lower form, by over 0.02 J/m², in 0 of 40 bare films that keep their phase. The largest gain was 0.00 J/m², or 0% of their mean surface energy. The records give the forms so found, but a film with no such start may have missed as much."], "members": [{"member": "HfO2", "note": "A film that we count as having left this phase is 0.23 J/m² lower in r²SCAN+rVV10. Any faces with which it leaves its phase are passed over, so its faces needn't be those that it has at other thicknesses.", "r²SCAN+rVV10": 2.268, "r²SCAN": 2.015, "PBEsol": 1.853, "LDA": 2.061, "one-shot HSE06": 1.859, "HSE06": 1.853}, {"member": "ZrO2", "note": "A film that we count as having left this phase is 0.12 J/m² lower in r²SCAN+rVV10. Any faces with which it leaves its phase are passed over, so its faces needn't be those that it has at other thicknesses.", "r²SCAN+rVV10": 2.021, "r²SCAN": 1.786, "PBEsol": 1.631, "LDA": 1.845, "one-shot HSE06": 1.658, "HSE06": 1.654}, {"member": "Hf0.5Zr0.5O2", "note": "A film that we count as having left this phase is 0.21 J/m² lower in r²SCAN+rVV10. Any faces with which it leaves its phase are passed over, so its faces needn't be those that it has at other thicknesses.", "r²SCAN+rVV10": 2.134, "r²SCAN": 1.89, "PBEsol": 1.734, "LDA": 1.946, "one-shot HSE06": 1.75, "HSE06": 1.746}], "agreement": {"margin": 0.02, "all methods": {"on_each_member's_sign": {"agree": 3, "disagree": 0}, "on_each_pair's_order": {"agree": 3, "disagree": 0}}, "r²SCAN against r²SCAN+rVV10": {"on_each_member's_sign": {"agree": 3, "disagree": 0}, "on_each_pair's_order": {"agree": 3, "disagree": 0}, "mean_difference": -0.244, "mean_absolute_difference_as_percent_of_the_mean_size": 11.4, "mean_absolute_difference_in_changes_between_members_as_percent_of_their_mean_size": 7.3}, "PBEsol against r²SCAN+rVV10": {"on_each_member's_sign": {"agree": 3, "disagree": 0}, "on_each_pair's_order": {"agree": 3, "disagree": 0}, "mean_difference": -0.402, "mean_absolute_difference_as_percent_of_the_mean_size": 18.8, "mean_absolute_difference_in_changes_between_members_as_percent_of_their_mean_size": 10.1}, "LDA against r²SCAN+rVV10": {"on_each_member's_sign": {"agree": 3, "disagree": 0}, "on_each_pair's_order": {"agree": 3, "disagree": 0}, "mean_difference": -0.19, "mean_absolute_difference_as_percent_of_the_mean_size": 8.9, "mean_absolute_difference_in_changes_between_members_as_percent_of_their_mean_size": 12.6}, "one-shot HSE06 against r²SCAN+rVV10": {"on_each_member's_sign": {"agree": 3, "disagree": 0}, "on_each_pair's_order": {"agree": 3, "disagree": 0}, "mean_difference": -0.385, "mean_absolute_difference_as_percent_of_the_mean_size": 18.0, "mean_absolute_difference_in_changes_between_members_as_percent_of_their_mean_size": 18.6}, "HSE06 against r²SCAN+rVV10": {"on_each_member's_sign": {"agree": 3, "disagree": 0}, "on_each_pair's_order": {"agree": 3, "disagree": 0}, "mean_difference": -0.39, "mean_absolute_difference_as_percent_of_the_mean_size": 18.2, "mean_absolute_difference_in_changes_between_members_as_percent_of_their_mean_size": 19.4}}}, {"quantity": "the film's energy over the compound's usual crystal, in meV per cation", "methods_and_checks": ["Single points, in VASP unless another code is named, on r²SCAN+rVV10 structures that the learned potential PET-MAD searched, at 0 K with static nuclei. One-shot HSE06 is HSE06's energy and levels on r²SCAN+rVV10's orbitals, without self-consistency. r²SCAN+rVV10's bare surface energies, as means over Wulff shapes, against 17 measured on oxides, nearly all by calorimetry on powders: 28% off on average (our mark is 25%), and 7 are too large in size; the changes between them are 79% off (mark 50%), and 37 of 49 go the right way. This missed our marks. The measurements disagree too: monoclinic ZrO2 has 3.45 J/m² by its heat of solution (Radha et al., 2009), and 1.93 by that of adsorbing water (Drazin and Castro, 2015). r²SCAN+rVV10's shifts of the outer atoms, against 18 from diffraction on TiO2, Al2O3, MgO and ZnO: 64% off on average (our mark is 40%), and 12 are too large in size; 16 of 18 have the right sign. This missed our marks. A search with twice the effort, from another seed, found a lower form, by over 0.02 J/m², in 0 of 40 bare films that keep their phase. The largest gain was 0.00 J/m², or 0% of their mean surface energy. The records give the forms so found, but a film with no such start may have missed as much."], "members": [{"member": "HfO2", "note": "A film that we count as having left this phase is 0.23 J/m² lower in r²SCAN+rVV10. Any faces with which it leaves its phase are passed over, so its faces needn't be those that it has at other thicknesses.", "r²SCAN+rVV10": 684.0, "r²SCAN": 627.0, "PBEsol": 583.5, "LDA": 649.3, "one-shot HSE06": 601.5, "HSE06": 600.8}, {"member": "ZrO2", "note": "A film that we count as having left this phase is 0.12 J/m² lower in r²SCAN+rVV10. Any faces with which it leaves its phase are passed over, so its faces needn't be those that it has at other thicknesses.", "r²SCAN+rVV10": 619.6, "r²SCAN": 565.8, "PBEsol": 533.2, "LDA": 598.0, "one-shot HSE06": 554.7, "HSE06": 554.2}, {"member": "Hf0.5Zr0.5O2", "note": "A film that we count as having left this phase is 0.21 J/m² lower in r²SCAN+rVV10. Any faces with which it leaves its phase are passed over, so its faces needn't be those that it has at other thicknesses.", "r²SCAN+rVV10": 648.1, "r²SCAN": 592.6, "PBEsol": 555.6, "LDA": 621.1, "one-shot HSE06": 575.0, "HSE06": 574.4}], "agreement": {"margin": 3.0, "all methods": {"on_each_member's_sign": {"agree": 3, "disagree": 0}, "on_each_pair's_order": {"agree": 3, "disagree": 0}}, "r²SCAN against r²SCAN+rVV10": {"on_each_member's_sign": {"agree": 3, "disagree": 0}, "on_each_pair's_order": {"agree": 3, "disagree": 0}, "mean_difference": -55.4, "mean_absolute_difference_as_percent_of_the_mean_size": 8.5, "mean_absolute_difference_in_changes_between_members_as_percent_of_their_mean_size": 5.0}, "PBEsol against r²SCAN+rVV10": {"on_each_member's_sign": {"agree": 3, "disagree": 0}, "on_each_pair's_order": {"agree": 3, "disagree": 0}, "mean_difference": -93.1, "mean_absolute_difference_as_percent_of_the_mean_size": 14.3, "mean_absolute_difference_in_changes_between_members_as_percent_of_their_mean_size": 21.9}, "LDA against r²SCAN+rVV10": {"on_each_member's_sign": {"agree": 3, "disagree": 0}, "on_each_pair's_order": {"agree": 3, "disagree": 0}, "mean_difference": -27.8, "mean_absolute_difference_as_percent_of_the_mean_size": 4.3, "mean_absolute_difference_in_changes_between_members_as_percent_of_their_mean_size": 20.3}, "one-shot HSE06 against r²SCAN+rVV10": {"on_each_member's_sign": {"agree": 3, "disagree": 0}, "on_each_pair's_order": {"agree": 3, "disagree": 0}, "mean_difference": -73.5, "mean_absolute_difference_as_percent_of_the_mean_size": 11.3, "mean_absolute_difference_in_changes_between_members_as_percent_of_their_mean_size": 27.3}, "HSE06 against r²SCAN+rVV10": {"on_each_member's_sign": {"agree": 3, "disagree": 0}, "on_each_pair's_order": {"agree": 3, "disagree": 0}, "mean_difference": -74.1, "mean_absolute_difference_as_percent_of_the_mean_size": 11.4, "mean_absolute_difference_in_changes_between_members_as_percent_of_their_mean_size": 27.6}}}, {"quantity": "the film's gap, in eV", "methods_and_checks": ["Single points, in VASP unless another code is named, on r²SCAN+rVV10 structures that the learned potential PET-MAD searched, at 0 K with static nuclei. One-shot HSE06 is HSE06's energy and levels on r²SCAN+rVV10's orbitals, without self-consistency. The crystals' ionisation energies in HSE06, one-shot or self-consistent, against 9 from photoemission on oxides and GaN: 7% off on average (our mark is 10%), and 3 are too large in size; the changes between them are 71% off (mark 50%), and 24 of 27 go the right way. This missed our marks. A search with twice the effort, from another seed, found a lower form, by over 0.02 J/m², in 0 of 40 bare films that keep their phase. The largest gain was 0.00 J/m², or 0% of their mean surface energy. The records give the forms so found, but a film with no such start may have missed as much. One-shot gaps are wider than self-consistent ones by 10% in TiO2, 32% in CeO2, and within 5% of them in our other compounds that had both."], "members": [{"member": "HfO2", "note": "A film that we count as having left this phase is 0.23 J/m² lower in r²SCAN+rVV10. Any faces with which it leaves its phase are passed over, so its faces needn't be those that it has at other thicknesses.", "r²SCAN+rVV10": 4.21, "one-shot HSE06": 5.39, "HSE06": 5.28}, {"member": "ZrO2", "note": "A film that we count as having left this phase is 0.12 J/m² lower in r²SCAN+rVV10. Any faces with which it leaves its phase are passed over, so its faces needn't be those that it has at other thicknesses.", "r²SCAN+rVV10": 3.93, "one-shot HSE06": 5.14, "HSE06": 5.01}, {"member": "Hf0.5Zr0.5O2", "note": "A film that we count as having left this phase is 0.21 J/m² lower in r²SCAN+rVV10. Any faces with which it leaves its phase are passed over, so its faces needn't be those that it has at other thicknesses.", "r²SCAN+rVV10": 4.05, "one-shot HSE06": 5.24, "HSE06": 5.14}], "agreement": {"margin": 0.05, "all methods": {"on_each_member's_sign": {"agree": 3, "disagree": 0}, "on_each_pair's_order": {"agree": 3, "disagree": 0}}, "one-shot HSE06 against r²SCAN+rVV10": {"on_each_member's_sign": {"agree": 3, "disagree": 0}, "on_each_pair's_order": {"agree": 3, "disagree": 0}, "mean_difference": 1.19, "mean_absolute_difference_as_percent_of_the_mean_size": 29.4, "mean_absolute_difference_in_changes_between_members_as_percent_of_their_mean_size": 10.7}, "HSE06 against r²SCAN+rVV10": {"on_each_member's_sign": {"agree": 3, "disagree": 0}, "on_each_pair's_order": {"agree": 3, "disagree": 0}, "mean_difference": 1.08, "mean_absolute_difference_as_percent_of_the_mean_size": 26.6, "mean_absolute_difference_in_changes_between_members_as_percent_of_their_mean_size": 7.1}}}, {"quantity": "the crystal's ionisation energy through the film's faces, as their mean, in eV", "methods_and_checks": ["Single points, in VASP unless another code is named, on r²SCAN+rVV10 structures that the learned potential PET-MAD searched, at 0 K with static nuclei. One-shot HSE06 is HSE06's energy and levels on r²SCAN+rVV10's orbitals, without self-consistency. The crystals' ionisation energies in HSE06, one-shot or self-consistent, against 9 from photoemission on oxides and GaN: 7% off on average (our mark is 10%), and 3 are too large in size; the changes between them are 71% off (mark 50%), and 24 of 27 go the right way. This missed our marks. A search with twice the effort, from another seed, found a lower form, by over 0.02 J/m², in 0 of 40 bare films that keep their phase. The largest gain was 0.00 J/m², or 0% of their mean surface energy. The records give the forms so found, but a film with no such start may have missed as much. One-shot gaps are wider than self-consistent ones by 10% in TiO2, 32% in CeO2, and within 5% of them in our other compounds that had both."], "members": [{"member": "HfO2", "note": "A film that we count as having left this phase is 0.23 J/m² lower in r²SCAN+rVV10. Any faces with which it leaves its phase are passed over, so its faces needn't be those that it has at other thicknesses.", "r²SCAN+rVV10": 8.07, "one-shot HSE06": 8.83, "HSE06": 8.83}, {"member": "ZrO2", "note": "A film that we count as having left this phase is 0.12 J/m² lower in r²SCAN+rVV10. Any faces with which it leaves its phase are passed over, so its faces needn't be those that it has at other thicknesses.", "r²SCAN+rVV10": 7.87, "one-shot HSE06": 8.62, "HSE06": 8.63}, {"member": "Hf0.5Zr0.5O2", "note": "A film that we count as having left this phase is 0.21 J/m² lower in r²SCAN+rVV10. Any faces with which it leaves its phase are passed over, so its faces needn't be those that it has at other thicknesses.", "r²SCAN+rVV10": 7.93, "one-shot HSE06": 8.69, "HSE06": 8.69}], "agreement": {"margin": 0.05, "all methods": {"on_each_member's_sign": {"agree": 3, "disagree": 0}, "on_each_pair's_order": {"agree": 3, "disagree": 0}}, "one-shot HSE06 against r²SCAN+rVV10": {"on_each_member's_sign": {"agree": 3, "disagree": 0}, "on_each_pair's_order": {"agree": 3, "disagree": 0}, "mean_difference": 0.757, "mean_absolute_difference_as_percent_of_the_mean_size": 9.5, "mean_absolute_difference_in_changes_between_members_as_percent_of_their_mean_size": 5.0}, "HSE06 against r²SCAN+rVV10": {"on_each_member's_sign": {"agree": 3, "disagree": 0}, "on_each_pair's_order": {"agree": 3, "disagree": 0}, "mean_difference": 0.76, "mean_absolute_difference_as_percent_of_the_mean_size": 9.6, "mean_absolute_difference_in_changes_between_members_as_percent_of_their_mean_size": 0.0}}}, {"quantity": "the mean surface stress, in N/m", "methods_and_checks": ["Single points, in VASP unless another code is named, on r²SCAN+rVV10 structures that the learned potential PET-MAD searched, at 0 K with static nuclei. One-shot HSE06 is HSE06's energy and levels on r²SCAN+rVV10's orbitals, without self-consistency. It hasn't been checked against measurements. A search with twice the effort, from another seed, found a lower form, by over 0.02 J/m², in 0 of 40 bare films that keep their phase. The largest gain was 0.00 J/m², or 0% of their mean surface energy. The records give the forms so found, but a film with no such start may have missed as much."], "members": [{"member": "HfO2", "note": "A film that we count as having left this phase is 0.23 J/m² lower in r²SCAN+rVV10. Any faces with which it leaves its phase are passed over, so its faces needn't be those that it has at other thicknesses.", "r²SCAN+rVV10": -1.36}, {"member": "ZrO2", "note": "A film that we count as having left this phase is 0.12 J/m² lower in r²SCAN+rVV10. Any faces with which it leaves its phase are passed over, so its faces needn't be those that it has at other thicknesses.", "r²SCAN+rVV10": -1.38}, {"member": "Hf0.5Zr0.5O2", "note": "A film that we count as having left this phase is 0.21 J/m² lower in r²SCAN+rVV10. Any faces with which it leaves its phase are passed over, so its faces needn't be those that it has at other thicknesses.", "r²SCAN+rVV10": -1.38}]}]}